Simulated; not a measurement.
{"formula": "Y4Ga3Al", "space_group": "Pmm2", "property": "electric field gradients and quadrupole couplings", "method": {"name": "r²SCAN", "program": "dft", "known_error": "In our tests on 74 crystals, none a known magnet or with a U, 83 quadrupole couplings lay typically 10% from the measured ones, but small ones can be far off, and in four salts with nearly degenerate d orbitals Fe's Mössbauer splittings were mostly 1.6 to 3 times too large."}, "notes": ["The gradients are for atoms at rest. Vzz is the tensor's principal value of largest size. A coupling is the size of eQVzz/h, for the isotope's tabulated quadrupole moment Q (Stone, IAEA, INDC(NDS)-0833, 2021). A site's number counts its element's sites in the structure's order.", "The gradients are those of the magnetic state, whose order, uneven filling of the orbitals or slight distortion can give a site a gradient or an asymmetry that the structure's symmetry forbids. Where it makes a site's atoms differ, the largest is given. An NQR line leaves out the hyperfine field of that order, which would split it."], "caution": "Some of these results are doubtful; see the notes after them.", "structure": {"cell": {"a": 4.088, "b": 4.341, "c": 10.945}, "sites": [["Y", "1a", 0, 0, 0], ["Y", "1b", 0, 0.5, 0.4965], ["Y", "1c", 0.5, 0, 0.7164], ["Y", "1d", 0.5, 0.5, 0.2207], ["Ga", "1a", 0, 0, 0.286], ["Ga", "1b", 0, 0.5, 0.7817], ["Ga", "1c", 0.5, 0, 0.4327], ["Al", "1d", 0.5, 0.5, 0.9271]], "relaxed_in": "r²SCAN", "starting_structure": "a calculated one from the Alexandria database"}, "values": {"sites": {"Y1": {"Vzz_1e21_V_per_m2": 2.14, "asymmetry": 0.3}, "Y2": {"Vzz_1e21_V_per_m2": 1.67, "asymmetry": 0.18}, "Y3": {"Vzz_1e21_V_per_m2": 1.49, "asymmetry": 0.67}, "Y4": {"Vzz_1e21_V_per_m2": 1.92, "asymmetry": 0.21}, "Ga1": {"Vzz_1e21_V_per_m2": -3.13, "asymmetry": 0.95, "isotope": "69Ga", "quadrupole_coupling_size_MHz": 12.9, "highest_NQR_line_MHz": 7.37}, "Ga2": {"Vzz_1e21_V_per_m2": -1.67, "asymmetry": 0.84, "isotope": "69Ga", "quadrupole_coupling_size_MHz": 6.92, "highest_NQR_line_MHz": 3.85}, "Ga3": {"Vzz_1e21_V_per_m2": 2.92, "asymmetry": 0.91, "isotope": "69Ga", "quadrupole_coupling_size_MHz": 12.1, "highest_NQR_line_MHz": 6.82}, "Al": {"Vzz_1e21_V_per_m2": 0.97, "asymmetry": 0.4, "Vzz_axis": "along a", "isotope": "27Al", "quadrupole_coupling_size_MHz": 3.44, "highest_NQR_line_MHz": 1.0}}}, "ground_state": {"method": "r²SCAN", "program": "dft", "energy_above_hull_meV_per_atom": 2, "magnetic_order": "ferromagnetic"}, "notes_on_the_results": {"notes": ["By Löwdin's projections, Al's p orbital along the axis of Vzz holds 0.71 electrons, and the two across it 0.90 each on average. These counts move charge from anions to cations, so they compare only between sites with like neighbours, and to about 0.03 electron. In our tests an imbalance of under 0.2 electron followed the gradient poorly.", "At Y1, Y2, Y3, Y4, Ga1, Ga2 and Ga3, a coarser mesh of k-points may change the gradient by up to a quarter, or by 0.04 × 10²¹ V/m² where it is small.", "Where the asymmetry is near 1, Vzz's sign and axis say little.", "The remaining notes are on the crystal's structure and ground state.", "DFT often gives a metal weak moments that the real one lacks, so this one's may not be real."]}, "run_times": {"this_property": ["r²SCAN single point with electric field gradients, 2 runs (8 atoms, spin-polarised): 61 s (968 k-points) and 2.0 min (2,100 k-points) on 16 vCPUs (AMD EPYC).", "r²SCAN single point (8 atoms, 432 k-points, spin-polarised): 43 s on 16 vCPUs (AMD EPYC).", "Together these used 61 vCPU-minutes."]}}